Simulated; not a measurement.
{"formula": "CsNbF6", "space_group": "R-3", "property": "Bader charges", "method": {"name": "r²SCAN, with Bader's analysis of the density", "program": "our DFT code", "known_error": "In our tests on over 100 crystals, our DFT code's and VASP's mean charges of an element differed by 0.01 e in the median, and by about 0.3 e at most, in perchlorates, where our DFT code's match a calculation with all the electrons."}, "notes": ["A Bader charge is not an oxidation state: in a salt it's usually smaller, and in an alloy it also counts how the atoms share the space.", "Our own script averages the atoms' charges, and gives any maximum of the density on a bond between two like atoms of a non-metal or metalloid to those atoms.", "The remaining notes are on the crystal's structure and ground state.", "The gap of a halide in r²SCAN is typically 25 to 35% too narrow, by our tests."], "values": {"mean_charges_e": {"Cs": 0.96, "Nb": 3.16, "F": -0.69}, "mean_basin_volumes_Å3": {"Cs": 35.6, "Nb": 8.5, "F": 16.8}}, "structure": {"cell": {"a": 7.869, "c": 8.106}, "sites": [["Cs", "3a", 0, 0, 0], ["Nb", "3b", 0, 0, 0.5], ["F", "18f", 0.0502, 0.2162, 0.6381]], "relaxed_in": "r²SCAN", "starting_structure": "a measured one from the Crystallography Open Database"}, "ground_state": {"method": "r²SCAN", "program": "our DFT code", "energy_above_hull_meV_per_atom": 0, "magnetic_order": "none"}, "run_times": {"this_property": ["Our DFT code, r²SCAN single point with Bader charges (8 atoms, 275 k-points): 8 s on 4 vCPUs (AMD EPYC)."]}}